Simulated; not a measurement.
{"formula": "La2Pt4AuGa3", "space_group": "P-4m2", "property": "Mössbauer parameters", "of": {"nucleus": "197Au"}, "method": {"name": "r²SCAN", "program": "dft", "known_error": "Those of linear gold(I) were 11 to 38% too small, and those of square-planar gold(III) up to 1.9 mm/s off, most of all where the measured one is near zero."}, "notes": ["Spin–orbit coupling is left out, which can move the gradients at and beside Pt and Au. In our tests it moved some heavy elements' by next to nothing, and Bi's in Bi₂Se₃ by over half.", "The line was fitted to shifts from −1.47 to +2.45 mm/s, so one outside that range may be further off."], "values": {"sites": {"Au": {"isomer_shift_mm_per_s": null, "quadrupole_splitting_mm_per_s": -0.28, "Vzz_1e21_V_per_m2": -2.61, "asymmetry": 0, "Vzz_axis": "along c"}}}, "structure": {"cell": {"a": 4.16, "c": 11.42}, "sites": [["La", "2g", 0, 0.5, 0.2552], ["Pt", "1a", 0, 0, 0], ["Pt", "1b", 0.5, 0.5, 0], ["Pt", "2g", 0, 0.5, 0.6578], ["Au", "1c", 0.5, 0.5, 0.5], ["Ga", "1d", 0, 0, 0.5], ["Ga", "2g", 0, 0.5, 0.8749]], "relaxed_in": "r²SCAN", "starting_structure": "a calculated one from the Alexandria database"}, "ground_state": {"method": "r²SCAN", "program": "dft", "energy_above_hull_meV_per_atom": 27, "magnetic_order": "none"}, "notes_on_the_results": {"notes": ["The parameters are for atoms at rest. Velocities are for the γ ray of 77.3 keV. The splitting has the sign of eQVzz, for the ground level's tabulated quadrupole moment Q of +547 mb (Stone, IAEA, INDC(NDS)-0833, 2021).", "At Au the isomer shift comes out as +3.00 mm/s.", "At Au, a coarser mesh of k-points changes the quadrupole splitting by 0.02 mm/s.", "By Löwdin's projections in the DFT code, Au's d orbitals hold 9.63 electrons, and dxy + dx²−y² − (dxz + dyz)/2 − dz² is −0.01, with z along the axis of Vzz. These counts move charge from anions to cations, so they compare only between sites with like neighbours, and to about 0.03 electron. A positive imbalance makes Vzz more positive, but uneven p orbitals, which aren't counted, often outweigh it.", "The isomer shift is against a source in Pt, from the density at the nucleus by a straight line that is fitted to the measured shifts of 12 sites. It misses those by nearly a fifth of their range, so the shift isn't given as a value."]}, "run_times": {"this_property": ["r²SCAN single point with electric field gradients (10 atoms, 1,960 k-points): 2.1 min on 4 vCPUs (Intel Xeon).", "r²SCAN single point with electric field gradients on a coarser k-mesh as a check (10 atoms, 968 k-points): 73 s on 4 vCPUs (Intel Xeon).", "r²SCAN single point (10 atoms, 432 k-points): 59 s on 4 vCPUs (Intel Xeon).", "Together these used 17 vCPU-minutes."]}}